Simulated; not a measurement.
{"formula": "Mn2AsP", "space_group": "Pmma", "property": "magnetic ground state among collinear orders", "method": {"name": "r²SCAN", "program": "dft", "known_error": "On metals of V to Ni other than oxides and halides in our tests, it told rightly whether a magnet has a net moment or is an antiferromagnet in 82 of 96, made strong magnets' net moments 14% too large on average, and gave moments to 13 of 22 that have no magnetic order. Its competing phases and elements may have used any of our builds. Put on one zero, their energies agreed within 0.13 meV per atom in nine of ten, but about one magnetic run in fifty ended in another state."}, "notes": ["The moments are spins alone, and a site's is that within a sphere whose radius is about 0.4 of its atom's shortest bond.", "A label such as Mn1 counts that element's sites, in the structure's order.", "The polarisation is averaged over about 0.1 eV.", "Moments that are too large can reverse the polarisation's sign, as they do in iron.", "In our tests r²SCAN made most magnetic metals' net moments too large, a few by over half. A weak moment can be several times too large, and even a large one may not be real.", "r²SCAN's large moments on Mn made several metals' volumes over 5% too large in our tests."], "caution": "Some of these results are doubtful; see the notes after them.", "structure": {"cell": {"a": 5.591, "b": 3.646, "c": 6.326}, "sites": [["Mn", "2a", 0, 0, 0], ["Mn", "2d", 0, 0.5, 0.5], ["As", "2e", 0.25, 0, 0.3334], ["P", "2f", 0.25, 0.5, 0.8324]], "relaxed_in": "r²SCAN", "starting_structure": "a calculated one from the Materials Project"}, "values": {"magnetic_order": "ferromagnetic", "kind_of_order_is_decided_in_this_method": true, "net_moment_μB_per_formula_unit": 7.01, "magnetisation_T": 1.27, "site_moments_μB": {"Mn1": 3.58, "Mn2": 3.53, "As": -0.15, "P": -0.17}, "spin_polarisation_at_fermi_level_percent": 12, "list_of_orders": [{"order": "parallel spins", "energy_meV_per_magnetic_atom": 0}, {"order": "spins opposed in half of the Mn1–Mn1 pairs at 2.81 Å, half of the Mn2–Mn2 pairs at 2.81 Å and none of the Mn1–Mn2 pairs at 3.65 Å", "energy_meV_per_magnetic_atom": 32}, {"order": "spins opposed in half of the Mn1–Mn1 pairs at 2.81 Å, half of the Mn2–Mn2 pairs at 2.81 Å and half of the Mn1–Mn2 pairs at 3.65 Å", "energy_meV_per_magnetic_atom": 42}, {"order": "spins opposed in all of the Mn1–Mn1 pairs at 2.81 Å, none of the Mn2–Mn2 pairs at 2.81 Å and half of the Mn1–Mn2 pairs at 3.65 Å", "energy_meV_per_magnetic_atom": 50}]}, "ground_state": {"method": "r²SCAN", "program": "dft", "energy_above_hull_meV_per_atom": 38}, "notes_on_the_results": {"notes": ["By their coarse meshes of k-points, the list's energies can be several meV off.", "The crystal's relaxation moved far from the starting structure.", "The crystal's relaxation began in space group Pmc2_1 with 8 atoms in the primitive cell, and ended within 0.03 Å of the higher symmetry of space group Pmma.", "Another structure of this formula, one from OQMD in space group P-6m2, lies 20 meV per atom below the crystal.", "This is the lowest state found from 28 collinear starts. The list's distances and energies, per Mn, are from rougher runs with fewer k-points, on the structure relaxed from parallel spins. With the two compared states relaxed and with the full k-points, the best other state lies 14.0 meV per Mn higher. The best other state turns over less often than the simplest orders do, as with two layers up and two down, or unevenly, as with one spin in four. Against parallel spins, the lowest of the simplest lies at +40 meV per Mn with the full k-points. The list leaves out further states, from +54 up.", "The best other state, which lay at +32 meV per Mn in the rougher runs, has relaxed into a structure that differs from the ground state's by a strain of up to 2.2% and shifts of up to 0.02 Å. A start with parallel spins that is relaxed from there reaches no clearly lower form."]}}